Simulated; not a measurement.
{"step": "IrCl3* + Zn* → IrCl2* + ZnCl*", "face": "Ir(111)", "about": "Part of a network of reactions for the thermal atomic layer deposition of Ir on itself. The slab was cut from the crystal at rev-vdW-DF2's lattice (a = 3.859 Å), and is 11.1 Å thick, with its lowest 67% of atoms held. In rev-vdW-DF2's tests of this slab with Cl, CO and an adatom, a finer k-mesh than the energies' moved an energy of adsorption by up to 0.02 eV (1.0%), a wider cell (where the site was the same) by 0.05 eV (2.3%), and more held layers by 0.06 eV (2.9%), where the percentages are of those energies' mean size.", "method": "Plane-wave PAW DFT in our DFT code. rev-vdW-DF2 made the structures and vibrations, from starts that learned potentials proposed, and r²SCAN+rVV10, optB88-vdW and RPBE are single points on those structures. optB88-vdW is close kin to rev-vdW-DF2, so their agreement shows little, and RPBE has no dispersion, so it binds large fragments too weakly. A star marks what is adsorbed. Each fragment is alone in its cell on a clean face, where a film that grows is crowded and rough. Energies are electronic, with no zero-point energy unless they say so. The slab is Ir96, with its lowest 64 atoms held, in a cell of 1.03 nm² by 30 Å, with a dipole correction. Its k-mesh is 2×2 shifted for structures and 3×3 shifted for energies, which are extrapolated from a Gaussian smearing of 0.2 eV. Each energy had a search for lower electronic states. rev-vdW-DF2's also tested for a magnet, and the other methods have spin only where it found one. Wavenumbers are with the slab held still, so by the reduced mass the stretch of a bond to one of its atoms is too low, by up to about half where that atom is much the lighter. Reactants and products are each at their lowest found, and apart, from runs that aren't among those timed here. For a metal complex that any cycle doses, a whole silane, H2, O2, O3 and N2O, that is only among the forms in which it lands from the gas. Atoms count as bonded within 1.22 times the sum of their covalent radii plus 0.1 Å, and hollows of different stacking aren't told apart.", "search": "The learned potential PET-MAD began 18 scans and 40 guesses with the bonds half made, and refined the lowest, which it also tried at 24 other places. Another learned potential climbed from 32 copies of the lowest tops. DFT tried 3 of the lowest paths, and a lower one may exist. Moves between sites and conformers are taken to be faster than the step. One calculator jumped between all these structures, which is the likely cause of any warning on its trajectory's energy.", "known_errors": ["Against 15 barriers of small molecules on Ru, Rh, Ir and NiAl, derived from measurements (three are those of functionals that match molecular beams, one of them RPBE), the mean absolute error was 0.41 eV (46% of the mean size) in rev-vdW-DF2, 0.50 (55%) in r²SCAN+rVV10, 0.35 (39%) in optB88-vdW and 0.16 (18%) in RPBE. On average rev-vdW-DF2 put the 7 from the gas 0.56 eV (77%) too low, the 5 splittings on the surface 0.29 eV (31%) too low and the 3 recombinations 0.28 eV (22%) too high. In rev-vdW-DF2, 29 differences between them of over 0.2 eV (0.87 on average) were 58% off, and 86% had the right sign. So rev-vdW-DF2 missed our pass mark (0.2 eV and 25%, with differences under 50% off and 85% right in sign). RPBE met it. Trends between faces are barely tested. No measured case had a halogen, a precursor or a large ligand, or was on Mo or a silicide.", "In all 26 whole reactions that were checked against tabulated enthalpies (of metal halides, carbonyls and RuO₄), all four methods put the way from the gaseous precursor to the film too far uphill, by a mean 1.6 to 1.9 eV a molecule (47% to 57% of the mean size). Their spread doesn't show this error, and how it's shared among the steps is unknown.", "A random 162 steps were searched again on PET-MAD alone, about three times as hard and from another seed. In rev-vdW-DF2 its top was over 0.1 eV lower (about 14% of a typical barrier) in 24, and that much higher in 11. Only 10 of the lower ones were converged saddles that lead to the products, and those were at most 0.5 eV lower.", "As a test of the program alone, VASP made r²SCAN+rVV10 single points on the same structures for 1099 steps of smaller fragments without spin. Its barriers differed from our DFT code's by a mean 0.004 eV (0.6% of their mean size), and by at most 0.03."], "outcome": "The top is a saddle that was converged on DFT's forces, with a negative curvature along its mode. DFT relaxations from its two sides gave the structures before and after it. Those could stop at 0.05 eV/Å, so either may be a shelf and no true minimum. It's the highest point of a path of several stages, not all of which DFT followed.", "top_above_the_reactants_eV": {"rev-vdW-DF2": 0.08, "r²SCAN+rVV10": 0.08, "optB88-vdW": 0.05, "RPBE": 0.12, "range": "0.07 eV, of values near zero (0.03 eV without RPBE)"}, "reaction_energy_eV": {"rev-vdW-DF2": -0.48, "r²SCAN+rVV10": -0.54, "optB88-vdW": -0.53, "RPBE": -0.93, "range": "0.45 eV, 73% of their mean size (0.06 eV without RPBE)", "signs": "agree"}, "rates": {"about": "By transition-state theory, at kT/h over the highest in free energy of the top and the two sides, with no tunnelling, diffusion or count of equivalent paths. Where two fragments meet, a constant is per site, and is to be multiplied by both coverages. The adsorbate's atoms vibrate harmonically on a rigid slab, with imaginary modes and those under 50 cm⁻¹ raised to that, which understates the entropy of what is loosely bound.", "°C": [200, 300, 400], "forward": {"rev-vdW-DF2_zero_point_change_to_the_top_eV": -0.01, "rev-vdW-DF2_prefactor_over_the_top_at_300_°C_per_s": "3.1e+12", "log10_rate_constant_per_s": {"rev-vdW-DF2": [11.8, 11.9, 12.0], "r²SCAN+rVV10": [11.7, 11.9, 12.0], "optB88-vdW": [12.1, 12.2, 12.2], "RPBE": [11.3, 11.5, 11.7], "range": [0.8, 0.7, 0.5], "range_without_RPBE": [0.4, 0.3, 0.2]}}, "backward": {"rev-vdW-DF2_zero_point_change_to_the_top_eV": 0.01, "rev-vdW-DF2_prefactor_over_the_top_at_300_°C_per_s": "8.1e+10", "log10_rate_constant_per_s": {"rev-vdW-DF2": [4.9, 5.9, 6.6], "r²SCAN+rVV10": [4.2, 5.3, 6.2], "optB88-vdW": [4.7, 5.7, 6.5], "RPBE": [-0.4, 1.5, 2.9], "range": [5.3, 4.4, 3.7], "range_without_RPBE": [0.7, 0.6, 0.4]}}}, "in_rev-vdW-DF2": {"apart": {"IrCl3*": "Ir to 2 Ir; Cl to 1 Ir (×2)", "Zn*": "Zn to 3 Ir", "IrCl2*": "Ir to 3 Ir; Cl to 1 Ir", "ZnCl*": "Zn to 3 Ir"}, "along_the_path": {"before": {"eV_against_the_top_on_the_structures_mesh": -0.07, "parting_Ir1–Cl2_Å": 2.28, "forming_Cl2–Zn5_Å": 4.93, "bonded": "Ir to 2 Ir; Cl to 1 Ir (×2); Zn to 3 Ir"}, "top": {"eV_against_the_top_on_the_structures_mesh": 0.0, "parting_Ir1–Cl2_Å": 2.31, "forming_Cl2–Zn5_Å": 3.57, "bonded": "Ir to 2 Ir; Cl to 1 Ir (×2); Zn to 3 Ir"}, "after": {"eV_against_the_top_on_the_structures_mesh": -0.69, "parting_Ir1–Cl2_Å": 2.54, "forming_Cl2–Zn5_Å": 2.24, "bonded": "Ir to 2 Ir; Cl to 1 Ir (×2); Zn to 3 Ir"}}, "at_the_top": {"bonds_to_the_slab_Å": {"Ir1–Ir(s)": [2.48, 2.65], "Cl3–Ir(s)": [2.38], "Cl4–Ir(s)": [2.38], "Zn5–Ir(s)": [2.54, 2.55, 2.7]}, "own_bonds_Å": {"Ir1–Cl2": 2.31, "Ir1–Cl3": 2.31, "Ir1–Cl4": 2.33}, "bader_charge_e": -0.05, "bader_charges_e": {"Ir1": 0.52, "Cl2": -0.43, "Cl3": -0.31, "Cl4": -0.32, "Zn5": 0.49}, "work_function_eV": {"clean": 5.75, "with_it": 5.7}, "d_band_centre_of_the_bonded_atoms_when_clean_eV": -2.13, "largest_move_of_a_slab_atom_Å": 0.13, "wavenumbers_cm-1": "58i 37 44 68 73 92 113 128 133 175 247 251 275 288 318", "structure_Å": "Ir1 0.00 0.00 2.25; Cl2 1.20 -0.10 4.22; Cl3 -0.04 2.30 2.40; Cl4 -0.16 -2.32 2.41; Zn5 3.72 -1.39 2.04; Ir(s) -1.60 0.06 0.13; Ir(s) 1.20 0.06 0.07; Ir(s) -0.21 2.49 0.04; Ir(s) -0.22 -2.35 0.03; Ir(s) 2.52 -2.34 0.00; Ir(s) 5.28 -2.31 0.04; Ir(s) 3.90 0.13 0.01"}}, "notes_on_the_results": {"doubts": ["IrCl2* is 0.15 eV higher in rev-vdW-DF2 in the lowest pose found with no bond past the usual limit."]}, "run_times": ["a search for a fragment's poses with the learned potential PET-MAD (100 atoms): 907 s on 16 vCPUs (AMD EPYC).", "a search for a step's saddles with the learned potential PET-MAD (101 atoms): 2,995 s on 16 vCPUs (AMD EPYC).", "rev-vdW-DF2 search for a saddle and its ends in our DFT code, with the learned potential PET-MAD choosing the steps, 2 runs (101 atoms): 1,624 to 3,630 s each on 16 vCPUs (Intel Xeon).", "rev-vdW-DF2 relaxation of a slab in our DFT code (96 atoms): 58 s on 16 vCPUs (AMD EPYC).", "rev-vdW-DF2 single point on a slab in our DFT code, with a search for lower electronic states, 3 runs (96 to 101 atoms): 37 to 577 s each on 16 vCPUs (AMD EPYC).", "r²SCAN+rVV10 single point on a slab in our DFT code, with a search for lower electronic states, 2 runs (96 to 101 atoms): 276 to 544 s each on 16 vCPUs (AMD EPYC, Intel Xeon).", "optB88-vdW single point on a slab in our DFT code, with a search for lower electronic states, 2 runs (96 to 101 atoms): 70 to 90 s each on 16 vCPUs (AMD EPYC).", "RPBE single point on a slab in our DFT code, with a search for lower electronic states, 2 runs (96 to 101 atoms): 52 to 81 s each on 16 vCPUs (AMD EPYC).", "searches for saddles and their ends with a learned potential, and not DFT (101 atoms): 23 s on one shared H100.", "rev-vdW-DF2 force constants of an adsorbate by finite differences in our DFT code (101 atoms): 1,420 s on 16 vCPUs (Intel Xeon)."]}